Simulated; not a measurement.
{"formula": "BaCoN", "space_group": "Pnma", "property": "relaxed structure and formation energy", "method": {"name": "r²SCAN", "program": "dft", "known_error": "On compounds other than oxides and halides in our tests, it missed measured formation enthalpies by 0.06 eV per atom and volumes by 1.6% on average. Its competing phases and elements may have used any of our builds. Put on one zero, their energies agreed within 0.13 meV per atom in nine of ten, but about one magnetic run in fifty ended in another state."}, "notes": ["The hull is built from a list of measured and predicted phases of these elements, in the same method. Most of those were relaxed by a learned potential and then loosely by DFT, which in a few left the potential's cell as it was.", "In our tests the cohesive energies of 22 transition metals missed by 0.4 eV per atom on average, and a compound carries its elements' errors in proportion.", "A label such as Ba1 counts that element's sites, in the structure's order.", "The formation energy is relative to bcc Ba, ferromagnetic fcc Co (lower in r²SCAN than its usual form) and N₂ molecules.", "Our list of phases has no other structure of this formula, so none was compared.", "r²SCAN can choose the wrong magnetic order, or give one to a crystal that really has none."], "caution": "Some of these results are doubtful; see the notes after them.", "values": {"formation_energy_eV_per_atom": -0.553, "energy_above_hull_meV_per_atom": 0, "cohesive_energy_eV_per_atom": 4.4, "band_gap_eV": 0.2, "gap_is_direct": false, "least_direct_gap_eV": 0.26, "density_g_per_cm3": 5.62, "volume_Å3_per_atom": 20.7, "magnetic_order": "antiferromagnetic", "kind_of_order_is_decided_in_this_method": true, "net_moment_μB_per_formula_unit": 0.0, "dimensions_of_bonding": 3, "is_polar": false, "nearest_neighbours_Å": {"Co–N": 1.76, "Ba–N": 2.78}, "neighbours": {"Ba1": "4 N (1 at 2.78, 1 at 2.82 and 2 at 2.88 Å) and 8 Co at 3.18 to 3.55 Å", "Ba2": "4 N (3 at 2.80 to 2.82 and 1 at 3.17 Å) and 7 Co at 3.16 to 3.58 Å", "Ba3": "4 N (1 at 2.85, 2 at 2.88 and 1 at 2.99 Å) and 6 Co at 3.33 to 3.42 Å", "Co1": "2 N at 1.82 Å (180° apart), 2 Co at 2.45 Å and 6 Ba (2 at 3.32, 2 at 3.37 and 2 at 3.47 Å)", "Co2 and Co3": "2 N at 1.76 to 1.80 Å (179° apart), 1 Co at 2.44 to 2.45 Å and 7 Ba at 3.16 to 3.58 Å [1 more Co at 3.53 Å]", "N1 and N2": "2 Co at 1.79 to 1.82 Å (85 to 86° apart) and 4 Ba at 2.78 to 3.17 Å [NCo₂Ba₄ octahedron, uneven bonds, angles 78 to 104°]", "N3": "2 Co at 1.76 Å (177° apart) and 4 Ba (1 at 2.80 and 3 at 2.88 Å) [NCo₂Ba₄ octahedron, angles 83 to 99°]"}, "shortest_distances_of_other_pairs_Å": {"Ba–Ba": 3.8}, "lowest_mixture_of_other_formulas": [{"formula": "Ba3CoN3", "space_group": "P6_3/m", "share_of_atoms": 0.778, "formation_energy_eV_per_atom": -0.617, "structure_is_from": "the Materials Project"}, {"formula": "Co", "share_of_atoms": 0.222}], "energy_above_that_mixture_meV_per_atom": -73}, "structure": {"cell": {"a": 9.59, "b": 23.654, "c": 5.475}, "sites": [["Ba", "4c", -0.0021, 0.25, 0.0018], ["Ba", "8d", 0.1594, 0.5492, 0.4946], ["Ba", "8d", 0.169, 0.1515, 0.4595], ["Co", "4a", 0, 0, 0], ["Co", "8d", 0.0079, 0.6033, 0.0395], ["Co", "8d", 0.1557, 0.6984, 0.4626], ["N", "4c", 0.2717, 0.25, 0.1694], ["N", "8d", 0.0693, 0.0576, 0.1834], ["N", "8d", 0.0834, 0.6493, 0.2559]], "relaxed_in": "r²SCAN", "before_relaxation": {"source": "a calculated one from the Materials Project", "space_group": "Pnma", "cell": {"a": 9.634, "b": 23.741, "c": 5.519}, "sites": [["Ba", "4c", 0.0015, 0.25, 0.0049], ["Ba", "8d", 0.1582, 0.5492, 0.4929], ["Ba", "8d", 0.1718, 0.1504, 0.4607], ["Co", "4a", 0, 0, 0], ["Co", "8d", 0.0052, 0.6033, 0.0386], ["Co", "8d", 0.1534, 0.6973, 0.4641], ["N", "4c", 0.2763, 0.25, 0.1673], ["N", "8d", 0.07, 0.0571, 0.1835], ["N", "8d", 0.0795, 0.6494, 0.2538]]}}, "notes_on_the_results": {"notes": ["DFT reaches this structure both by itself and after a learned potential has taken the relaxation's first steps. No distortion of lower symmetry was looked for, except any that an order of spins or orbitals brings, so the crystal may be unstable against one.", "Through its 4 N, each Ba shares edges with 2 Ba, and corners with 8 Ba (Ba–N–Ba 82 to 178°). That count leaves out Co.", "The relaxed crystal is itself among the listed phases, one from the Materials Project, and the Materials Project or the COD lists a sample in its space group.", "The band gap is indirect, from the zone-boundary point k = (0.5, 0, 0.5) to Γ. The least direct gap lies at Γ. Here k is in the reciprocal axes of the conventional cell.", "Calculated moments can open a gap as narrow as this crystal's in one that is really a metal, as r²SCAN's do in TaSe₂, though a real gap may also be wider."]}, "run_times": {"relaxation_and_ground_state": ["The learned potential PET-OMat, first guess at the structure, which DFT may not use (60 atoms): 12 s on 4 vCPUs (Intel Xeon).", "r²SCAN single point, 191 runs: from 26 s (60 atoms, 40 k-points, light settings) to 11 min (60 atoms, 40 k-points, spin-polarised, light settings) on 16 vCPUs, summing to 13 h.", "r²SCAN single point, 3 runs (60 atoms, spin-polarised): from 1.9 min (8 k-points) to 5.5 min (30 k-points) on 4 vCPUs (Intel Xeon), summing to 13 min.", "r²SCAN relaxation, 8 runs (60 atoms, spin-polarised): from 1.8 min (30 k-points, 5 steps) to 4.2 min (36 k-points, 7 steps) on 16 vCPUs, summing to 20 min.", "r²SCAN relaxation, 4 runs (60 atoms, spin-polarised): from 8 s (18 k-points, 5 steps) to 10 s (30 k-points, 7 steps) on one H100 GPU, summing to 35 s.", "r²SCAN single point with band energies, 2 runs (60 atoms, 30 k-points, spin-polarised): 2.2 min (bands at 25 k-points) and 3.2 min (bands at 52 k-points) on 16 vCPUs (AMD EPYC).", "Together these used 210 vCPU-hours and 35 s of an H100."]}}